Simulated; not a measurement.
{"series": "On the fivefold site of the (01-12) face of a trifluoride of corner-sharing octahedra, a metal atom takes 2 NMe₂ in exchange for the surface's halide", "what_changes": "the compound", "about": "These values are gathered from the members' own records, and the series may have further members that aren't given here. A pair of members is compared in the methods that have both. The methods disagree on it if two put it in opposite orders, each by more than any stated margin, and it's otherwise too close to tell if one is within that margin. Signs are counted likewise. A percentage is null where the mean size is within the margin. Agreement between methods doesn't show that they're right.", "quantities": [{"quantity": "the energy to take up the last ligand from its acid, in eV", "methods_and_checks": ["A model of a step in thermal atomic layer etching. Materials and reagents are varied systematically, so this pair needn't be a known or workable etch. Each value is the energy of its equation's right side less the left, so a large positive one is a very unfavourable step. What isn't in square brackets is a gas. Each gas is the one written molecule, though some would condense or form dimers, as those of Al and Ga do strongly. Plane-wave PAW DFT, with no zero-point terms. Learned potentials proposed the structures, r²SCAN+rVV10 converged them, and any other method is a single point on those. RPBE has no dispersion term, so can put a state that dispersion binds, as it does a large adsorbed molecule, far too high. This sort missed our check against the temperatures at which chlorosilanes and TiCl₄ begin to etch fluoride powders, which tests only an order. Over 17 cases, the energy of an atom's whole removal from one flat face in r²SCAN+rVV10 put 28 of 38 like pairs (74%) in the measured order, where the mark was 75% and chance gives 50%. Those cases rest on seven slabs, and no other ligand or sort of surface was tested. With two or more ligands on the atom, one search alone can miss a far lower form. "], "members": [{"member": "AlF₃", "note": "[Al with 1 NMe₂] + HNMe₂ → [Al with 2 NMe₂] + HF. NMe₂ is dimethylamide. By a learned potential, the surface with 2 NMe₂ on its Al atom and 2 F fewer is metastable by about 2.0 eV.", "r²SCAN+rVV10": 1.61, "HSE06-D3(BJ)": 1.6, "rev-vdW-DF2": 1.58, "ωB97M-V": 1.52}, {"member": "CrF₃", "note": "[Cr with 1 NMe₂] + HNMe₂ → [Cr with 2 NMe₂] + HF. In r²SCAN+rVV10 another spin of the surface lies within 0.3 eV, which the other methods didn't calculate and may prefer. On the surface one NMe₂ is more a radical than an anion. In the surface with 1 NMe₂ on its Cr atom and 1 F fewer, the gap has all but closed in r²SCAN+rVV10, and the methods can differ much over that. NMe₂ is dimethylamide. HSE06-D3(BJ) and rev-vdW-DF2 are less sure here. Its own record lists a doubt.", "r²SCAN+rVV10": 0.61, "HSE06-D3(BJ)": 1.13, "rev-vdW-DF2": 0.63}, {"member": "GaF₃", "note": "[Ga with 1 NMe₂] + HNMe₂ → [Ga with 2 NMe₂] + HF. With 2 NMe₂, the Ga atom has moved 3.9 Å from its site, and is already partly removed. NMe₂ is dimethylamide. By a learned potential, the surface with 2 NMe₂ on its Ga atom and 2 F fewer is metastable by about 2.4 eV.", "r²SCAN+rVV10": 0.62, "HSE06-D3(BJ)": 0.46, "rev-vdW-DF2": 0.29, "RPBE": 0.68, "ωB97M-V": 0.49}]}, {"quantity": "the energy for the atom to leave with its ligands, in eV", "methods_and_checks": ["A model of a step in thermal atomic layer etching. Materials and reagents are varied systematically, so this pair needn't be a known or workable etch. Each value is the energy of its equation's right side less the left, so a large positive one is a very unfavourable step. What isn't in square brackets is a gas. Each gas is the one written molecule, though some would condense or form dimers, as those of Al and Ga do strongly. Plane-wave PAW DFT, with no zero-point terms. Learned potentials proposed the structures, r²SCAN+rVV10 converged them, and any other method is a single point on those. RPBE has no dispersion term, so can put a state that dispersion binds, as it does a large adsorbed molecule, far too high. This sort missed our check against the temperatures at which chlorosilanes and TiCl₄ begin to etch fluoride powders, which tests only an order. Over 17 cases, the energy of an atom's whole removal from one flat face in r²SCAN+rVV10 put 28 of 38 like pairs (74%) in the measured order, where the mark was 75% and chance gives 50%. Those cases rest on seven slabs, and no other ligand or sort of surface was tested. With two or more ligands on the atom, one search alone can miss a far lower form. "], "members": [{"member": "AlF₃", "note": "[Al with 2 NMe₂] → [vacancy] + AlF(NMe₂)₂. By a learned potential, the surface with 2 NMe₂ on its Al atom and 2 F fewer is metastable by about 2.0 eV. In r²SCAN+rVV10 the vacancy can heal by 0.7 eV.", "r²SCAN+rVV10": 4.88, "HSE06-D3(BJ)": 4.29, "rev-vdW-DF2": 3.92, "ωB97M-V": 4.77}, {"member": "CrF₃", "note": "[Cr with 2 NMe₂] → [vacancy] + CrF(NMe₂)₂. In r²SCAN+rVV10 the vacancy can heal by 1.5 eV. HSE06-D3(BJ) and rev-vdW-DF2 are less sure here. Its own record lists a doubt. ", "r²SCAN+rVV10": 6.27, "HSE06-D3(BJ)": 5.48, "rev-vdW-DF2": 4.82, "RPBE": 1.73}, {"member": "GaF₃", "note": "[Ga with 2 NMe₂] → [vacancy] + GaF(NMe₂)₂. With 2 NMe₂, the Ga atom has moved 3.9 Å from its site, and is already partly removed. By a learned potential, the surface with 2 NMe₂ on its Ga atom and 2 F fewer is metastable by about 2.4 eV. In r²SCAN+rVV10 the vacancy can heal by 1.1 eV.", "r²SCAN+rVV10": 4.71, "HSE06-D3(BJ)": 4.2, "rev-vdW-DF2": 3.97, "RPBE": 1.64, "ωB97M-V": 4.63}]}, {"quantity": "the energy of the whole removal from this site, in eV", "methods_and_checks": ["A model of a step in thermal atomic layer etching. Materials and reagents are varied systematically, so this pair needn't be a known or workable etch. Each value is the energy of its equation's right side less the left, so a large positive one is a very unfavourable step. What isn't in square brackets is a gas. Each gas is the one written molecule, though some would condense or form dimers, as those of Al and Ga do strongly. Plane-wave PAW DFT, with no zero-point terms. Learned potentials proposed the structures, r²SCAN+rVV10 converged them, and any other method is a single point on those. RPBE has no dispersion term, so can put a state that dispersion binds, as it does a large adsorbed molecule, far too high. This sort missed our check against the temperatures at which chlorosilanes and TiCl₄ begin to etch fluoride powders, which tests only an order. Over 17 cases, the energy of an atom's whole removal from one flat face in r²SCAN+rVV10 put 28 of 38 like pairs (74%) in the measured order, where the mark was 75% and chance gives 50%. Those cases rest on seven slabs, and no other ligand or sort of surface was tested. With two or more ligands on the atom, one search alone can miss a far lower form. "], "members": [{"member": "AlF₃", "note": "[surface] + 2 HNMe₂ → [vacancy] + AlF(NMe₂)₂ + 2 HF. In r²SCAN+rVV10 the vacancy can heal by 0.7 eV.", "r²SCAN+rVV10": 7.71, "HSE06-D3(BJ)": 7.11, "rev-vdW-DF2": 6.67, "RPBE": 5.34, "ωB97M-V": 7.42}, {"member": "CrF₃", "note": "[surface] + 2 HNMe₂ → [vacancy] + CrF(NMe₂)₂ + 2 HF. In r²SCAN+rVV10 the vacancy can heal by 1.5 eV. HSE06-D3(BJ) and rev-vdW-DF2 are less sure here. Its own record lists a doubt. ", "r²SCAN+rVV10": 7.13, "HSE06-D3(BJ)": 6.71, "rev-vdW-DF2": 5.55, "RPBE": 4.1}, {"member": "GaF₃", "note": "[surface] + 2 HNMe₂ → [vacancy] + GaF(NMe₂)₂ + 2 HF. In r²SCAN+rVV10 the vacancy can heal by 1.1 eV.", "r²SCAN+rVV10": 5.53, "HSE06-D3(BJ)": 4.91, "rev-vdW-DF2": 4.41, "RPBE": 3.26, "ωB97M-V": 5.27}], "agreement": {"margin": 0.03, "all methods but RPBE": {"on_each_member's_sign": {"agree": 3, "disagree": 0}, "on_each_pair's_order": {"agree": 3, "disagree": 0}}, "all methods": {"on_each_member's_sign": {"agree": 3, "disagree": 0}, "on_each_pair's_order": {"agree": 3, "disagree": 0}}, "HSE06-D3(BJ) against r²SCAN+rVV10": {"on_each_member's_sign": {"agree": 3, "disagree": 0}, "on_each_pair's_order": {"agree": 3, "disagree": 0}, "mean_difference": -0.547, "mean_absolute_difference_as_percent_of_the_mean_size": 8.1, "mean_absolute_difference_in_changes_between_members_as_percent_of_their_mean_size": 9.2}, "rev-vdW-DF2 against r²SCAN+rVV10": {"on_each_member's_sign": {"agree": 3, "disagree": 0}, "on_each_pair's_order": {"agree": 3, "disagree": 0}, "mean_difference": -1.25, "mean_absolute_difference_as_percent_of_the_mean_size": 18.4, "mean_absolute_difference_in_changes_between_members_as_percent_of_their_mean_size": 24.8}, "ωB97M-V against r²SCAN+rVV10": {"on_each_member's_sign": {"agree": 2, "disagree": 0}, "on_each_pair's_order": {"agree": 1, "disagree": 0}, "mean_difference": -0.275, "mean_absolute_difference_as_percent_of_the_mean_size": 4.2, "mean_absolute_difference_in_changes_between_members_as_percent_of_their_mean_size": 1.4}, "RPBE against r²SCAN+rVV10": {"on_each_member's_sign": {"agree": 3, "disagree": 0}, "on_each_pair's_order": {"agree": 3, "disagree": 0}, "mean_difference": -2.56, "mean_absolute_difference_as_percent_of_the_mean_size": 37.7, "mean_absolute_difference_in_changes_between_members_as_percent_of_their_mean_size": 34.9}}}, {"quantity": "the energy of the whole removal from the bulk crystal, in eV", "methods_and_checks": ["A model of a step in thermal atomic layer etching. Materials and reagents are varied systematically, so this pair needn't be a known or workable etch. Each value is the energy of its equation's right side less the left, so a large positive one is a very unfavourable step. What isn't in square brackets is a gas. Each gas is the one written molecule, though some would condense or form dimers, as those of Al and Ga do strongly. Plane-wave PAW DFT, with no zero-point terms. Learned potentials proposed the structures, r²SCAN+rVV10 converged them, and any other method is a single point on those. RPBE has no dispersion term, so can put a state that dispersion binds, as it does a large adsorbed molecule, far too high. This sort missed our check against the temperatures at which chlorosilanes and TiCl₄ begin to etch fluoride powders, which tests only an order. Over 17 cases, the energy of an atom's whole removal from one flat face in r²SCAN+rVV10 put 28 of 38 like pairs (74%) in the measured order, where the mark was 75% and chance gives 50%. Those cases rest on seven slabs, and no other ligand or sort of surface was tested. With two or more ligands on the atom, one search alone can miss a far lower form. "], "members": [{"member": "AlF₃", "note": "[Al's share of the crystal] + 2 HNMe₂ → AlF(NMe₂)₂ + 2 HF.", "r²SCAN+rVV10": 5.44, "HSE06-D3(BJ)": 5.02, "rev-vdW-DF2": 4.74, "RPBE": 3.92, "ωB97M-V": 5.21}, {"member": "CrF₃", "note": "[Cr's share of the crystal] + 2 HNMe₂ → CrF(NMe₂)₂ + 2 HF. Its own record lists a doubt.", "r²SCAN+rVV10": 4.64, "HSE06-D3(BJ)": 4.21, "rev-vdW-DF2": 3.45, "RPBE": 2.58, "ωB97M-V": 4.79}, {"member": "GaF₃", "note": "[Ga's share of the crystal] + 2 HNMe₂ → GaF(NMe₂)₂ + 2 HF.", "r²SCAN+rVV10": 3.7, "HSE06-D3(BJ)": 3.2, "rev-vdW-DF2": 2.9, "RPBE": 2.12, "ωB97M-V": 3.47}], "agreement": {"margin": 0.03, "all methods but RPBE": {"on_each_member's_sign": {"agree": 3, "disagree": 0}, "on_each_pair's_order": {"agree": 3, "disagree": 0}}, "all methods": {"on_each_member's_sign": {"agree": 3, "disagree": 0}, "on_each_pair's_order": {"agree": 3, "disagree": 0}}, "HSE06-D3(BJ) against r²SCAN+rVV10": {"on_each_member's_sign": {"agree": 3, "disagree": 0}, "on_each_pair's_order": {"agree": 3, "disagree": 0}, "mean_difference": -0.45, "mean_absolute_difference_as_percent_of_the_mean_size": 9.8, "mean_absolute_difference_in_changes_between_members_as_percent_of_their_mean_size": 4.6}, "rev-vdW-DF2 against r²SCAN+rVV10": {"on_each_member's_sign": {"agree": 3, "disagree": 0}, "on_each_pair's_order": {"agree": 3, "disagree": 0}, "mean_difference": -0.897, "mean_absolute_difference_as_percent_of_the_mean_size": 19.5, "mean_absolute_difference_in_changes_between_members_as_percent_of_their_mean_size": 28.2}, "ωB97M-V against r²SCAN+rVV10": {"on_each_member's_sign": {"agree": 3, "disagree": 0}, "on_each_pair's_order": {"agree": 3, "disagree": 0}, "mean_difference": -0.103, "mean_absolute_difference_as_percent_of_the_mean_size": 4.4, "mean_absolute_difference_in_changes_between_members_as_percent_of_their_mean_size": 21.8}, "RPBE against r²SCAN+rVV10": {"on_each_member's_sign": {"agree": 3, "disagree": 0}, "on_each_pair's_order": {"agree": 3, "disagree": 0}, "mean_difference": -1.72, "mean_absolute_difference_as_percent_of_the_mean_size": 37.4, "mean_absolute_difference_in_changes_between_members_as_percent_of_their_mean_size": 31.0}}}, {"quantity": "the energy to take up the last ligand from another reagent, in eV", "methods_and_checks": ["A model of a step in thermal atomic layer etching. Materials and reagents are varied systematically, so this pair needn't be a known or workable etch. Each value is the energy of its equation's right side less the left, so a large positive one is a very unfavourable step. What isn't in square brackets is a gas. Each gas is the one written molecule, though some would condense or form dimers, as those of Al and Ga do strongly. Plane-wave PAW DFT, with no zero-point terms. Learned potentials proposed the structures, r²SCAN+rVV10 converged them, and any other method is a single point on those. RPBE has no dispersion term, so can put a state that dispersion binds, as it does a large adsorbed molecule, far too high. This sort missed our check against the temperatures at which chlorosilanes and TiCl₄ begin to etch fluoride powders, which tests only an order. Over 17 cases, the energy of an atom's whole removal from one flat face in r²SCAN+rVV10 put 28 of 38 like pairs (74%) in the measured order, where the mark was 75% and chance gives 50%. Those cases rest on seven slabs, and no other ligand or sort of surface was tested. With two or more ligands on the atom, one search alone can miss a far lower form. "], "members": [{"member": "AlF₃", "note": "[Al with 1 NMe₂] + Ga(NMe₂)₃ → [Al with 2 NMe₂] + GaF(NMe₂)₂. By a learned potential, the surface with 2 NMe₂ on its Al atom and 2 F fewer is metastable by about 2.0 eV.", "r²SCAN+rVV10": 0.87, "HSE06-D3(BJ)": 0.92, "rev-vdW-DF2": 0.89, "ωB97M-V": 0.82}, {"member": "CrF₃", "note": "[Cr with 1 NMe₂] + Ga(NMe₂)₃ → [Cr with 2 NMe₂] + GaF(NMe₂)₂. In r²SCAN+rVV10 another spin of the surface lies within 0.3 eV, which the other methods didn't calculate and may prefer. On the surface one NMe₂ is more a radical than an anion. In the surface with 1 NMe₂ on its Cr atom and 1 F fewer, the gap has all but closed in r²SCAN+rVV10, and the methods can differ much over that. HSE06-D3(BJ) and rev-vdW-DF2 are less sure here. Its own record lists a doubt.", "r²SCAN+rVV10": -0.13, "HSE06-D3(BJ)": 0.44, "rev-vdW-DF2": -0.06}, {"member": "GaF₃", "note": "[Ga with 1 NMe₂] + Ga(NMe₂)₃ → [Ga with 2 NMe₂] + GaF(NMe₂)₂. With 2 NMe₂, the Ga atom has moved 3.9 Å from its site, and is already partly removed. By a learned potential, the surface with 2 NMe₂ on its Ga atom and 2 F fewer is metastable by about 2.4 eV.", "r²SCAN+rVV10": -0.12, "HSE06-D3(BJ)": -0.22, "rev-vdW-DF2": -0.4, "RPBE": -0.23, "ωB97M-V": -0.21}]}, {"quantity": "the energy of the whole removal from this site by that reagent, in eV", "methods_and_checks": ["A model of a step in thermal atomic layer etching. Materials and reagents are varied systematically, so this pair needn't be a known or workable etch. Each value is the energy of its equation's right side less the left, so a large positive one is a very unfavourable step. What isn't in square brackets is a gas. Each gas is the one written molecule, though some would condense or form dimers, as those of Al and Ga do strongly. Plane-wave PAW DFT, with no zero-point terms. Learned potentials proposed the structures, r²SCAN+rVV10 converged them, and any other method is a single point on those. RPBE has no dispersion term, so can put a state that dispersion binds, as it does a large adsorbed molecule, far too high. This sort missed our check against the temperatures at which chlorosilanes and TiCl₄ begin to etch fluoride powders, which tests only an order. Over 17 cases, the energy of an atom's whole removal from one flat face in r²SCAN+rVV10 put 28 of 38 like pairs (74%) in the measured order, where the mark was 75% and chance gives 50%. Those cases rest on seven slabs, and no other ligand or sort of surface was tested. With two or more ligands on the atom, one search alone can miss a far lower form. "], "members": [{"member": "AlF₃", "note": "[surface] + 2 Ga(NMe₂)₃ → [vacancy] + AlF(NMe₂)₂ + 2 GaF(NMe₂)₂. In r²SCAN+rVV10 the vacancy can heal by 0.7 eV.", "r²SCAN+rVV10": 6.24, "HSE06-D3(BJ)": 5.75, "rev-vdW-DF2": 5.28, "RPBE": 3.52, "ωB97M-V": 6.02}, {"member": "CrF₃", "note": "[surface] + 2 Ga(NMe₂)₃ → [vacancy] + CrF(NMe₂)₂ + 2 GaF(NMe₂)₂. In r²SCAN+rVV10 the vacancy can heal by 1.5 eV. HSE06-D3(BJ) and rev-vdW-DF2 are less sure here. Its own record lists a doubt. ", "r²SCAN+rVV10": 5.66, "HSE06-D3(BJ)": 5.35, "rev-vdW-DF2": 4.16, "RPBE": 2.28}, {"member": "GaF₃", "note": "[surface] + 2 Ga(NMe₂)₃ → [vacancy] + 3 GaF(NMe₂)₂. In r²SCAN+rVV10 the vacancy can heal by 1.1 eV.", "r²SCAN+rVV10": 4.06, "HSE06-D3(BJ)": 3.54, "rev-vdW-DF2": 3.03, "RPBE": 1.44, "ωB97M-V": 3.87}], "agreement": {"margin": 0.03, "all methods but RPBE": {"on_each_member's_sign": {"agree": 3, "disagree": 0}, "on_each_pair's_order": {"agree": 3, "disagree": 0}}, "all methods": {"on_each_member's_sign": {"agree": 3, "disagree": 0}, "on_each_pair's_order": {"agree": 3, "disagree": 0}}, "HSE06-D3(BJ) against r²SCAN+rVV10": {"on_each_member's_sign": {"agree": 3, "disagree": 0}, "on_each_pair's_order": {"agree": 3, "disagree": 0}, "mean_difference": -0.44, "mean_absolute_difference_as_percent_of_the_mean_size": 8.3, "mean_absolute_difference_in_changes_between_members_as_percent_of_their_mean_size": 9.6}, "rev-vdW-DF2 against r²SCAN+rVV10": {"on_each_member's_sign": {"agree": 3, "disagree": 0}, "on_each_pair's_order": {"agree": 3, "disagree": 0}, "mean_difference": -1.16, "mean_absolute_difference_as_percent_of_the_mean_size": 21.9, "mean_absolute_difference_in_changes_between_members_as_percent_of_their_mean_size": 24.8}, "ωB97M-V against r²SCAN+rVV10": {"on_each_member's_sign": {"agree": 2, "disagree": 0}, "on_each_pair's_order": {"agree": 1, "disagree": 0}, "mean_difference": -0.205, "mean_absolute_difference_as_percent_of_the_mean_size": 4.0, "mean_absolute_difference_in_changes_between_members_as_percent_of_their_mean_size": 1.4}, "RPBE against r²SCAN+rVV10": {"on_each_member's_sign": {"agree": 3, "disagree": 0}, "on_each_pair's_order": {"agree": 3, "disagree": 0}, "mean_difference": -2.91, "mean_absolute_difference_as_percent_of_the_mean_size": 54.6, "mean_absolute_difference_in_changes_between_members_as_percent_of_their_mean_size": 34.9}}}]}